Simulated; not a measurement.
{"formula": "CmHCl2", "space_group": "R3m", "property": "relaxed structure and formation energy", "method": {"name": "r²SCAN+rVV10", "program": "dft", "known_error": "On compounds of Pa to Cm in our tests, with or without rVV10, it missed over 50 measured formation enthalpies by 0.07 to 0.08 eV per atom and 147 volumes by 2.2% on average."}, "notes": ["DFT took every step of the relaxation. No distortion of lower symmetry was looked for, except any that an order of spins or orbitals brings, so the crystal may be unstable against one.", "The values with spin–orbit coupling rest on a further run, with no atom moved and the spins started along c. All the others leave it out. With Pa to Cm we haven't tested the coupling's effect on the formation energy against measurement, and it can differ much between functionals and between programs.", "The hull is built from a list of measured and predicted phases of these elements, in the same method. Most of those were relaxed by a learned potential and then loosely by DFT, which in a few left the potential's cell as it was.", "In our tests the cohesive energies of Th to Cm missed by up to 1 eV per atom.", "The density takes Cm's mass number as 247.", "The formation energy leaves out zero-point energy, which matters with so much hydrogen.", "A label such as Cl1 counts that element's sites, in the structure's order.", "Nearly all the compounds of Cm from which the hull is built are copies of like elements' compounds, so a missing competing phase is likelier than usual.", "Curium has no stable isotope, so this crystal is radioactive.", "Its gap is called direct or indirect in the zone of the magnetic cell, which is twice as large as the crystal's primitive cell and folds its bands.", "The gap of a halide in r²SCAN+rVV10 is typically 25 to 35% too narrow, by our tests.", "With spin–orbit coupling a gap in r²SCAN+rVV10 is usually too narrow, so it needn't be nearer the real one than the gap without.", "r²SCAN+rVV10 can choose the wrong magnetic order, or give one to a crystal that really has none."], "structure": {"cell": {"a": 3.836, "c": 19.445}, "sites": [["Cm", "3a", 0, 0, 0], ["H", "3a", 0, 0, 0.3334], ["Cl", "3a", 0, 0, 0.5752], ["Cl", "3a", 0, 0, 0.7581]], "relaxed_in": "r²SCAN+rVV10", "before_relaxation": {"source": "a guess, made by putting other elements into another crystal's structure, with its cell estimated from like compounds, by learned potentials and a fit to DFT's volumes", "space_group": "R3m", "cell": {"a": 3.863, "c": 20.647}, "sites": [["Cm", "3a", 0, 0, 0], ["H", "3a", 0, 0, 0.3328], ["Cl", "3a", 0, 0, 0.5816], ["Cl", "3a", 0, 0, 0.7517]]}}, "values": {"formation_energy_eV_per_atom": -2.001, "energy_above_hull_meV_per_atom": 0, "cohesive_energy_eV_per_atom": 4.28, "band_gap_eV": 3.33, "gap_is_direct": false, "least_direct_gap_eV": 3.51, "density_g_per_cm3": 6.41, "volume_Å3_per_atom": 20.65, "magnetic_order": "antiferromagnetic", "kind_of_order_is_decided_in_this_method": true, "net_moment_μB_per_formula_unit": 0.0, "formation_energy_with_spin_orbit_eV_per_atom": -1.983, "band_gap_with_spin_orbit_eV": 2.91, "dimensions_of_bonding": 2, "is_polar": true, "nearest_neighbours_Å": {"Cm–H": 2.21, "Cm–Cl": 2.84}, "neighbours": {"Cm": "3 H at 2.21 Å and 6 Cl at 2.84 Å", "H": "3 Cm at 2.21 Å", "Cl1": "3 Cm at 2.84 Å", "Cl2": "3 Cm at 2.84 Å"}, "shortest_distances_of_other_pairs_Å": {"Cm–Cm": 3.84}, "lowest_mixture_of_other_formulas": [{"formula": "CmCl3", "space_group": "P6_3/m", "share_of_atoms": 0.5, "formation_energy_eV_per_atom": -2.631}, {"formula": "CmH2Cl", "space_group": "P-3m1", "share_of_atoms": 0.5, "formation_energy_eV_per_atom": -1.333, "structure_is_by_analogy": true}], "energy_above_that_mixture_meV_per_atom": -19}, "notes_on_the_results": {"notes": ["Through its 3 H and 6 Cl, Cm shares faces with 6 Cm.", "The strongest bonds, judged by their lengths, form layers, and the shortest contact between those is Cl–Cl at 3.67 Å.", "The formation energy is relative to antiferromagnetic distorted double hcp Cm, H₂ molecules and Cl₂ molecules.", "Another structure of this formula, one built by analogy with a form of SmHCl₂, in space group P6_3/mmc, is level with the crystal, and has nearly the same volume.", "The relaxed crystal is itself among the listed phases, one built by analogy with a form of PuHCl₂."]}, "run_times": {"relaxation_and_ground_state": ["r²SCAN+rVV10 single point, 10 runs (spin-polarised): from 10 s (4 atoms, 75 k-points, light settings) to 36 s (16 atoms, 32 k-points, light settings) on 4 vCPUs, summing to 3.1 min.", "r²SCAN+rVV10 single point (16 atoms, 36 k-points, spin-polarised, light settings): 11 s on 16 vCPUs (AMD EPYC).", "r²SCAN+rVV10 relaxation (4 atoms, 108 k-points, spin-polarised, 9 steps): 96 s on 4 vCPUs (AMD EPYC).", "r²SCAN+rVV10 relaxation, 3 runs (spin-polarised): from 20 s (4 atoms, 512 k-points, 2 steps) to 70 s (8 atoms, 256 k-points, 5 steps) on 16 vCPUs (AMD EPYC), summing to 1.9 min.", "r²SCAN+rVV10 single point with band energies, 3 runs (8 atoms, 256 k-points, spin-polarised): from 18 s (bands at 20 k-points) to 29 s (bands at 112 k-points) on 16 vCPUs (AMD EPYC), summing to 67 s.", "r²SCAN+rVV10 single point with band energies (8 atoms, 36 k-points, bands at 13 k-points, spin-polarised): 39 s on 4 vCPUs (Intel Xeon).", "r²SCAN+rVV10+SOC single point with band energies, 2 runs (8 atoms, 36 k-points): 38 s (bands at 13 k-points) and 95 s (with a search for the band edges over many further k-points) on 16 vCPUs (AMD EPYC).", "Together these used 1.8 vCPU-hours."]}}